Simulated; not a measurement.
{"formula": "V2Ni3Pt4", "space_group": "C2/m", "property": "optical response and colour of a metal", "method": {"name": "r²SCAN", "program": "dft", "known_error": "In our tests on 21 metals, its reflectance near 633 nm missed the measured one by 4 percentage points in the median, but by 19 to 28 in copper, TiN and AuAl₂, and in an earlier test by 38 in VN."}, "notes": ["The spectrum is that of independent particles, without local fields or spin–orbit coupling. The free electrons' damping isn't calculated, but taken as 0.1 eV. The transitions between bands are smeared by 0.1 eV, and their lifetimes, which would smooth peaks and dips, are left out.", "A reflectance is a flat surface's at normal incidence, and the colour is that of its mirror reflection in daylight. They and ε are means over polarisations. The film is free-standing and has that mean ε, and the sunlight is AM1.5G. The sphere is far smaller than the wavelength, and a value for a range is a mean over photon energy.", "The lowest plasmon is taken as the first energy at which ε₁ rises through zero with an ε₂ under 2, or under 5 if that zero is sharp. The strongest peak of energy loss can lie far higher. Over 8 eV ε₁ often grazes zero, so the plasmon can be many eV wide, and another zero could have counted. Its energy hasn't been tested against measurement."], "values": {"unscreened_plasma_energy_of_free_electrons_eV": 3.42, "least_unscreened_plasma_energy_over_polarisations_eV": 2.87, "polarisation_of_plasmon_and_onset": "in the direction in which the crystal conducts best", "lowest_plasmon_eV": 23.55, "interband_onset_eV": null, "reflectance_percent": {"450 nm": 71, "550 nm": 74, "633 nm": 72, "650 nm": 70}, "permittivity_at_633_nm": {"ε1": -6.0, "ε2": 66}, "interband_ε2": {"0.5 eV": 79, "0.75 eV": 60, "1 eV": 54, "1.25 eV": 56, "1.5 eV": 52, "2 eV": 63, "3 eV": 19, "5 eV": 6.5}, "plasmonic_quality_−ε1/ε2_at_633_nm": 0.09, "colour_CIELAB": {"L*": 89, "a*": -1, "b*": 2, "C*": 2}, "sunlight_absorbed_by_an_opaque_piece_percent": 31, "daylight_through_a_10_nm_film_percent": 7, "width_of_hyperbolic_range_eV": 0.0, "absorption_of_a_small_sphere_in_water_um2_per_um3": {"400 to 700 nm": 7.2, "700 to 1350 nm": 2.4}, "mean_interband_ε2_from_800_to_2500_nm": 58}, "structure": {"cell": {"a": 8.365, "b": 3.761, "c": 7.862, "beta": 107.6}, "sites": [["V", "4i", 0.3273, 0, 0.7667], ["Ni", "2a", 0, 0, 0], ["Ni", "4i", 0.3314, 0, 0.45], ["Pt", "4i", 0.0104, 0, 0.3335], ["Pt", "4i", 0.3347, 0, 0.1115]], "relaxed_in": "r²SCAN", "starting_structure": "a calculated one from the Alexandria database"}, "ground_state": {"method": "r²SCAN", "program": "dft", "energy_above_hull_meV_per_atom": 32, "magnetic_order": "none"}, "notes_on_the_results": {"notes": ["The free electrons' plasma energy is 3.42 eV (3.8 at 3° from c, 3.6 along b and 2.9 nearly perpendicular to the bc plane). The plasmon is given for light polarised in the direction in which the crystal conducts best. That polarisation's ε₁ first rises through zero at 0.59 eV, but with an ε₂ of 78 that is too damped to count as a plasmon. The lowest zero that is sharp, or has little loss, is the plasmon at 23.55 eV.", "For light polarised in the direction in which the crystal conducts best, the ε₂ of the transitions between bands is already over 1 at 0.3 eV, the lowest energy that is looked at, so no onset is given. A clear window, in which it stays under 1 just above the plasmon, is looked for only where the plasmon lies under 5 eV.", "At 633 nm, depending on the polarisation, the reflectance runs from 70 to 73%, a contrast of 3 points.", "The absorption of a small sphere of it in water has no strong, clear peak between 0.5 and 5 eV, but rises to 80 μm² per μm³ by 5 eV. The sphere's plasmon needs ε₁ near −3.5 and a small ε₂.", "From 1.47 eV to 1.65 eV, ε₁ is negative for one polarisation and positive for another, and that is the widest of several such stretches. But to count as hyperbolic it has to be larger in size than ε₂ in both, and no such range is 0.05 eV wide. Within that stretch it comes nearest at 1.56 eV, where ε is −2.5 + 55i at 33° from c and 26 + 44i at 16° from a."]}, "run_times": {"this_property": ["r²SCAN single point with independent-particle optics (9 atoms, 576 k-points, 288-point k-mesh for the optics, 161 bands, k·p interpolation between the k-points): 3.9 min on 4 vCPUs (AMD EPYC)."]}}